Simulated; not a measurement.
{"formula": "BaCa2RuO5", "space_group": "Immm", "property": "Bader charges", "method": {"name": "r²SCAN, with Bader's analysis of the density", "program": "our DFT code", "known_error": "In our tests on over 100 crystals, our DFT code's and VASP's mean charges of an element differed by 0.01 e in the median, and by about 0.3 e at most, in perchlorates, where our DFT code's match a calculation with all the electrons."}, "notes": ["Sites are numbered by element in the order of the structure's list, and are given only where an element's atoms differ by 0.05 e or more.", "A Bader charge is not an oxidation state: in a salt it's usually smaller, and in an alloy it also counts how the atoms share the space.", "Our own script averages the atoms' charges, and gives any maximum of the density on a bond between two like atoms of a non-metal or metalloid to those atoms.", "Electrons between the atoms, as in an electride, count as an atom's unless the density has a maximum there.", "The remaining notes are on the crystal's structure and ground state.", "Without a U, r²SCAN can turn an insulating oxide or halide with moments into a metal.", "r²SCAN can give a metal moments that are too large, or that the real one lacks, and can choose the wrong order."], "caution": "The crystal's structure or ground state is in some doubt; see the notes after the results.", "structure": {"cell": {"a": 3.872, "b": 5.803, "c": 11.128}, "sites": [["Ba", "2a", 0, 0, 0], ["Ca", "4j", 0.5, 0, 0.2878], ["Ru", "2c", 0.5, 0.5, 0], ["O", "2d", 0.5, 0, 0.5], ["O", "8l", 0, 0.2356, 0.3661]], "relaxed_in": "r²SCAN", "starting_structure": "a calculated one, made by putting other elements into a structure from the Materials Project or the Crystallography Open Database and relaxing it with the learned potential PET-OMat"}, "values": {"mean_charges_e": {"Ba": 1.55, "Ca": 1.56, "Ru": 1.79, "O": -1.29}, "charges_of_unlike_sites_e": {"O1": -1.18, "O2": -1.32}, "mean_basin_volumes_Å3": {"Ba": 23.1, "Ca": 11.8, "Ru": 10.2, "O": 13.6}}, "ground_state": {"method": "r²SCAN", "program": "our DFT code", "energy_above_hull_meV_per_atom": 39, "magnetic_order": "antiferromagnetic"}, "notes_on_the_results": {"notes": ["The remaining notes are on the crystal's structure and ground state.", "The ground state leaves out spin–orbit coupling, which is strong on Ru, and can change or remove the moments, and with them the order and any gap."]}, "run_times": {"this_property": ["Our DFT code, r²SCAN single point with Bader charges (18 atoms, 432 k-points, spin-polarised): 51 s on 16 vCPUs (AMD EPYC)."]}}